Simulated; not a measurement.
{"formula": "CaAu5Ge2", "space_group": "Immm", "property": "optical response and colour of a metal", "method": {"name": "r²SCAN", "program": "dft", "known_error": "In our tests on 21 metals, its reflectance near 633 nm missed the measured one by 4 percentage points in the median, but by 19 to 28 in copper, TiN and AuAl₂, and in an earlier test by 38 in VN."}, "notes": ["The spectrum is that of independent particles, without local fields or spin–orbit coupling. The free electrons' damping isn't calculated, but taken as 0.1 eV. The transitions between bands are smeared by 0.1 eV, and their lifetimes, which would smooth peaks and dips, are left out.", "A reflectance is a flat surface's at normal incidence, and the colour is that of its mirror reflection in daylight. They and ε are means over polarisations. The film is free-standing and has that mean ε, and the sunlight is AM1.5G. The sphere is far smaller than the wavelength, and a value for a range is a mean over photon energy.", "r²SCAN puts the filled d bands of Au too high, so any transitions from them begin too low, in a true metal by some tenths of an eV.", "The lowest plasmon is taken as the first energy at which ε₁ rises through zero with an ε₂ under 2, or under 5 if that zero is sharp. The strongest peak of energy loss can lie far higher. Over 8 eV ε₁ often grazes zero, so the plasmon can be many eV wide, and another zero could have counted. Its energy hasn't been tested against measurement."], "structure": {"cell": {"a": 4.275, "b": 7.26, "c": 10.308}, "sites": [["Ca", "2a", 0, 0, 0], ["Au", "2d", 0.5, 0, 0.5], ["Au", "8l", 0, 0.2012, 0.3628], ["Ge", "4j", 0.5, 0, 0.2514]], "relaxed_in": "r²SCAN", "starting_structure": "a calculated one from the Alexandria database"}, "values": {"unscreened_plasma_energy_of_free_electrons_eV": 4.94, "least_unscreened_plasma_energy_over_polarisations_eV": 4.85, "polarisation_of_plasmon_and_onset": "none, as they are those of the mean ε", "lowest_plasmon_eV": 11.98, "interband_onset_eV": null, "reflectance_percent": {"450 nm": 48, "550 nm": 60, "633 nm": 62, "650 nm": 61}, "permittivity_at_633_nm": {"ε1": -7.2, "ε2": 21}, "interband_ε2": {"0.5 eV": 48, "0.75 eV": 40, "1 eV": 39, "1.25 eV": 26, "1.5 eV": 20, "2 eV": 19, "3 eV": 10, "5 eV": 6.0}, "plasmonic_quality_−ε1/ε2_at_633_nm": 0.35, "colour_CIELAB": {"L*": 81, "a*": -1, "b*": 10, "C*": 11}, "sunlight_absorbed_by_an_opaque_piece_percent": 38, "daylight_through_a_10_nm_film_percent": 28, "width_of_hyperbolic_range_eV": 0.0, "absorption_of_a_small_sphere_in_water_um2_per_um3": {"400 to 700 nm": 20, "700 to 1350 nm": 5.5}, "mean_interband_ε2_from_800_to_2500_nm": 33}, "ground_state": {"method": "r²SCAN", "program": "dft", "energy_above_hull_meV_per_atom": 66, "magnetic_order": "none"}, "notes_on_the_results": {"notes": ["The free electrons' plasma energy is 4.94 eV (4.8 along a, 4.9 along b and 5.1 along c). With the transitions between bands, the lowest plasmon lies at 11.98 eV, where the mean ε₁ rises through zero and ε₂, with the free electrons' part, is 1.6.", "The mean ε₂ of the transitions between bands is already over 1 at 0.3 eV, the lowest energy that is looked at, so no onset is given. A clear window, in which it stays under 1 just above the plasmon, is looked for only where the plasmon lies under 5 eV.", "At 633 nm, depending on the polarisation, it reflects 59% along a, 63% along b and 63% along c, a contrast of 4 points.", "The absorption of a small sphere of it in water has no strong, clear peak between 0.5 and 5 eV, but rises to 83 μm² per μm³ by 5 eV. The sphere's plasmon needs ε₁ near −3.5 and a small ε₂.", "From 2.57 eV to 3.65 eV, ε₁ is negative for one polarisation and positive for another, and that is the widest of several such stretches. But to count as hyperbolic it has to be larger in size than ε₂ in both, and no such range is 0.05 eV wide. Within that stretch it comes nearest at 3.04 eV, where ε is 2.8 + 9.8i along a, −3.7 + 10i along b and −4.3 + 10i along c."]}, "run_times": {"this_property": ["r²SCAN single point with independent-particle optics (8 atoms, 360 k-points, 121 bands, k·p interpolation between the k-points): 97 s on 4 vCPUs (AMD EPYC)."]}}